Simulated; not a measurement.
{"formula": "CsMgCoH6", "space_group": "P312", "property": "electric field gradients and quadrupole couplings", "method": {"name": "r²SCAN", "program": "dft", "known_error": "In our tests on 74 crystals, 83 quadrupole couplings of various elements lay typically 10% from the measured ones, and within 25% four times in five, though small ones can be far off."}, "notes": ["The gradients are for atoms at rest. Vzz is the tensor's principal value of largest size. A coupling is the size of eQVzz/h, for the isotope's tabulated quadrupole moment Q (Stone, IAEA, INDC(NDS)-0833, 2021).", "Our tests had no ²H.", "The remaining notes are on the crystal's structure and ground state.", "The gap in r²SCAN is typically 20 to 30% too narrow, by our tests."], "values": {"sites": {"Cs": {"Vzz_1e21_V_per_m2": -16.6, "asymmetry": 0.0, "isotope": "133Cs", "quadrupole_coupling_size_MHz": 1.38, "highest_NQR_line_MHz": 0.295}, "Mg": {"Vzz_1e21_V_per_m2": 3.02, "asymmetry": 0.0, "isotope": "25Mg", "quadrupole_coupling_size_MHz": 14.5, "highest_NQR_line_MHz": 4.36}, "Co": {"Vzz_1e21_V_per_m2": 1.99, "asymmetry": 0.0, "Vzz_axis": "along c", "isotope": "59Co", "quadrupole_coupling_size_MHz": 20.2, "highest_NQR_line_MHz": 4.33}, "H": {"Vzz_1e21_V_per_m2": 1.09, "asymmetry": 0.43, "isotope": "2H", "quadrupole_coupling_size_MHz": 0.075, "highest_NQR_line_MHz": 0.065}}}, "structure": {"cell": {"a": 4.643, "c": 6.378}, "sites": [["Cs", "1a", 0, 0, 0], ["Mg", "1d", "1/3", "2/3", 0.5], ["Co", "1f", "2/3", "1/3", 0.5], ["H", "6l", 0.405, 0.0722, 0.6466]], "relaxed_in": "r²SCAN", "starting_structure": "a calculated one from the Alexandria database"}, "ground_state": {"method": "r²SCAN", "program": "dft", "energy_above_hull_meV_per_atom": 0, "magnetic_order": "none"}, "notes_on_the_results": {"notes": ["By Löwdin's projections, Co's d orbitals hold 7.95 electrons, and dxy + dx²−y² − (dxz + dyz)/2 − dz² is +0.07, with z along the axis of Vzz. These counts move charge from anions to cations, so they compare only between sites with like neighbours, and to about 0.03 electron. A positive imbalance makes Vzz more positive, but uneven p orbitals, which aren't counted, often outweigh it."]}, "run_times": {"this_property": ["r²SCAN single point with electric field gradients (9 atoms, 384 k-points): 20 s on 4 vCPUs (Intel Xeon).", "r²SCAN single point (9 atoms, 384 k-points): 15 s on 4 vCPUs (Intel Xeon).", "Together these used 2.3 vCPU-minutes."]}}